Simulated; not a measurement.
{"layers_of": "Cp", "formula": "C5H5", "series": "Only the coverage changes.", "abbreviations": {"Cp": "cyclopentadienyl, C5H5"}, "face": "NiAl(100)", "about": "Part of a network of reactions for the thermal atomic layer deposition of NiAl on itself. The slab was cut from the crystal at rev-vdW-DF2's lattice (a = 2.881 Å), and is 8.6 Å thick, with its lowest 57% of atoms held and Al outermost. In rev-vdW-DF2 its surface energy is 26% above that of the lowest face that was tried, (110), at chemical potentials midway between those of the film's equilibria with its two neighbouring solids. In rev-vdW-DF2's tests of this slab with Cl, CO and an adatom, a finer k-mesh than the energies' moved an energy of adsorption by up to 0.02 eV (1.4%), a wider cell (where the site was the same) by 0.007 eV (0.4%), and more held layers by 0.03 eV (1.9%), where the percentages are of those energies' mean size.", "method": "Plane-wave PAW DFT in our DFT code. rev-vdW-DF2 made the structures and vibrations, from starts that learned potentials proposed, and r²SCAN+rVV10, optB88-vdW and RPBE are single points on those structures. optB88-vdW is close kin to rev-vdW-DF2, so their agreement shows little. RPBE has no dispersion, so it binds large fragments too weakly, to the slab and to each other. A star marks what is adsorbed. Energies are electronic, with no zero-point energy unless they say so. PET-MAD ran with D3 dispersion. The slab is Al48Ni36, with its lowest 48 atoms held, in a cell of 1.00 nm² by 27.5 Å, with a dipole correction. Its k-mesh is 2×2 shifted for structures and 3×3 shifted for energies, which are extrapolated from a Gaussian smearing of 0.2 eV. Each energy had a search for lower electronic states. rev-vdW-DF2's also tested for a magnet, and the other methods have spin only where it found one. Each layer is the lowest that was found with every copy whole and touching the slab, and with no atom of the slab over about 1.8 Å from its site. It has to repeat with the cell, so an order that doesn't fit is missed. Copies may not come within bonding distance, of about 1.25 single bonds, except by metal, Si or B atoms, or as bare P. Nothing here tests a layer against breaking up, or against a compound of the film. The cell holds only a few copies, and some counts can't pack evenly in it. So where the binding jumps, and by how much, depends on the cell as well as on the ligand. ", "known_errors": ["Against 9 binding energies of H, O and small molecules on Ru, Rh and Ir, derived from measurements, the mean absolute error was 0.33 eV (29% of the mean size) in rev-vdW-DF2, 0.49 (43%) in r²SCAN+rVV10, 0.33 (29%) in optB88-vdW and 0.29 (25%) in RPBE. In rev-vdW-DF2, all of them were too strong. RPBE's error is mostly that of NH₃ and two alkanes, which it binds too weakly or not at all. In rev-vdW-DF2, 7 differences between them of over 0.2 eV (0.61 on average) were 25% off, and 100% had the right sign. So rev-vdW-DF2 missed our pass mark (0.2 eV and 25%, with differences under 50% off and 85% right in sign). Trends between faces are barely tested. No measured case had a halogen, a precursor or a large ligand, or was on Mo or a compound.", "Against the 7 densest layers seen in vacuum on Ru and Rh, the mean absolute error was 0.10 of a layer (17% of the mean size) in rev-vdW-DF2, 0.14 (23%) in r²SCAN+rVV10, 0.10 (17%) in optB88-vdW and 0.08 (14%) in RPBE. Ours end where one more molecule binds by under 30 kT, partly at assumed temperatures, and Cl's and Br's were 56% and 31% too dense in rev-vdW-DF2, though slow sticking may limit the measured ones. Against 2 measured falls of binding with coverage on Ru, the mean absolute error was 0.18 eV (41% of the mean size) in rev-vdW-DF2, 0.15 (34%) in r²SCAN+rVV10, 0.18 (40%) in optB88-vdW and 0.07 (16%) in RPBE. So rev-vdW-DF2 met our pass mark (20% in the layers, and 0.2 eV and 50% in the falls). No measured case was of a large ligand, or on Mo or a compound.", "For 42 random fragments and faces, a search twice as long from another seed differed by 0.010 eV a copy on average over 216 counts (4% of their mean change with coverage), and 0.24 at worst, where no atom of the slab had moved by over 0.8 Å. Where one had, it was 0.037 eV a copy on average over 69 counts (11% of their mean change with coverage), and 0.23 at worst.", "In 54 random cases with no spin in the narrower cells, VASP's r²SCAN+rVV10 gave the changes in a copy's mean energy with coverage within 0.011 eV of this program's on average (2.4% of their mean size), and 0.05 eV at worst."], "search": "At each count the learned potential PET-MAD began 48 to 96 relaxations, of ordered and random arrangements and of changes to the lowest. Another learned potential also ranked the lowest, with short anneals. DFT relaxed up to 4 of each count, and a lower one may exist.", "reaction": "5 CH4(g) → (Cp)* + 7.5 H2(g)", "how_to_read": "A further copy's energy is the mean for those added since the row before. Structures have z from the clean slab's highest atom, and leave out H. Distances between copies leave out H.", "clean_face_in_rev-vdW-DF2": {"sides_Å": [[10.39, 0.0], [-3.99, 9.59]], "repeats_of_its_smallest_cell": 12, "work_function_eV": 4.22, "highest_atoms_Å": "Ni 2.40 8.79 -1.36; Ni 4.79 7.19 -1.37; Ni 7.19 5.59 -1.36; Ni -1.60 7.99 -1.37; Ni 0.80 6.39 -1.37; Ni 3.20 4.79 -1.37; Ni 5.59 3.20 -1.37; Ni 7.99 1.60 -1.36; Ni -0.80 4.00 -1.36; Ni 1.60 2.40 -1.36; Ni 3.99 0.80 -1.37; Ni 0.00 0.00 -1.37; Al 2.80 6.79 0.00; Al 5.19 5.19 0.00; Al 7.59 3.59 0.00; Al -1.20 5.99 0.00; Al 1.20 4.40 0.00; Al 3.60 2.80 0.00; Al 5.99 1.20 0.00; Al 4.39 9.19 0.00; Al -0.40 2.00 0.00; Al 2.00 0.40 0.00; Al 0.40 8.39 0.00; Al 6.79 7.59 0.00"}, "layers": [{"copies": 1, "per_nm²": 1.0, "each_further_copy_eV": {"rev-vdW-DF2": 3.73, "r²SCAN+rVV10": 4.34, "optB88-vdW": 3.65, "RPBE": 5.27, "range": "1.62 eV, 38% of their mean size (0.69 eV without RPBE)", "signs": "agree"}, "in_rev-vdW-DF2": {"copies_by_their_bonds": {"C to 1 Al (×5)": 1}, "bonds_to_the_slab_Å": {"C–Al": "2.04 to 2.51"}, "mean_bader_charge_e": -2.03, "work_function_eV": 3.96, "largest_move_of_a_slab_atom_Å": 0.12, "structure_Å": "C 2.04 9.99 1.94; C 1.34 8.58 1.90; C 2.52 7.54 1.95; C 3.72 8.34 2.27; C 3.46 9.70 2.26"}}, {"copies": 2, "per_nm²": 2.0, "each_further_copy_eV": {"rev-vdW-DF2": 3.83, "r²SCAN+rVV10": 4.42, "optB88-vdW": 3.75, "RPBE": 5.57, "range": "1.82 eV, 41% of their mean size (0.67 eV without RPBE)", "signs": "agree"}, "mean_of_all_copies_eV": {"rev-vdW-DF2": 3.78, "r²SCAN+rVV10": 4.38, "optB88-vdW": 3.7, "RPBE": 5.42}, "in_rev-vdW-DF2": {"copies_by_their_bonds": {"C to 1 Al (×4)": 2}, "bonds_to_the_slab_Å": {"C–Al": "2.04 to 2.40"}, "to_the_nearest_other_copy_Å": "3.67", "mean_bader_charge_e": -2.04, "work_function_eV": 3.78, "largest_move_of_a_slab_atom_Å": 0.14, "structure_Å": "C 2.11 9.95 1.88; C 1.35 8.57 1.86; C 2.48 7.49 1.93; C 3.70 8.23 2.25; C 3.53 9.59 2.16; C 0.39 4.17 1.88; C -0.59 2.94 1.86; C -2.03 3.57 1.93; C -1.82 4.98 2.25; C -0.49 5.35 2.17"}}, {"copies": 3, "per_nm²": 3.0, "each_further_copy_eV": {"rev-vdW-DF2": 3.93, "r²SCAN+rVV10": 4.49, "optB88-vdW": 3.83, "RPBE": 5.79, "range": "1.96 eV, 43% of their mean size (0.66 eV without RPBE)", "signs": "agree"}, "mean_of_all_copies_eV": {"rev-vdW-DF2": 3.83, "r²SCAN+rVV10": 4.42, "optB88-vdW": 3.74, "RPBE": 5.54}, "in_rev-vdW-DF2": {"copies_by_their_bonds": {"C to 1 Al (×5)": 2, "C to 1 Al (×4)": 1}, "bonds_to_the_slab_Å": {"C–Al": "2.04 to 2.53"}, "to_the_nearest_other_copy_Å": "3.57 to 3.60", "mean_bader_charge_e": -2.04, "work_function_eV": 3.68, "largest_move_of_a_slab_atom_Å": 0.17, "structure_Å": "C 1.80 1.35 1.83; C 0.37 1.99 1.89; C 0.59 3.41 2.19; C 1.93 3.76 2.13; C 2.80 2.57 1.86; C 5.87 6.03 2.17; C 6.14 4.68 2.18; C 7.56 4.40 1.87; C 8.25 5.81 1.82; C 7.06 6.84 1.87; C 3.66 8.89 1.86; C 2.63 7.70 1.82; C 1.22 8.39 1.88; C 1.50 9.81 2.19; C 2.85 10.09 2.18"}}, {"copies": 4, "per_nm²": 4.0, "each_further_copy_eV": {"rev-vdW-DF2": 6.47, "r²SCAN+rVV10": 7.13, "optB88-vdW": 6.36, "RPBE": 8.22, "range": "1.86 eV, 26% of their mean size (0.77 eV without RPBE)", "signs": "agree"}, "mean_of_all_copies_eV": {"rev-vdW-DF2": 4.49, "r²SCAN+rVV10": 5.1, "optB88-vdW": 4.4, "RPBE": 6.21}, "in_rev-vdW-DF2": {"copies_by_their_bonds": {"C to 1 Al (×4)": 2, "C to 1 Al (×2)": 1, "C to 1 Al": 1}, "bonds_to_the_slab_Å": {"C–Al": "2.03 to 2.35"}, "to_the_nearest_other_copy_Å": "3.17 to 3.26", "mean_bader_charge_e": -1.41, "work_function_eV": 3.58, "largest_move_of_a_slab_atom_Å": 0.18, "structure_Å": "C 6.88 2.54 2.18; C 6.79 3.92 2.02; C 5.35 4.32 1.80; C 4.56 2.95 1.77; C 5.65 1.86 1.88; C 3.81 9.14 3.20; C 2.67 8.59 3.79; C 2.40 7.36 3.15; C 3.35 7.15 2.11; C 4.26 8.32 2.14; C -2.66 8.91 2.18; C -2.83 7.50 1.86; C -1.39 6.91 1.78; C -0.45 8.17 1.79; C -1.35 9.33 2.07; C -0.19 3.25 2.30; C 0.27 2.34 3.26; C 1.54 2.77 3.72; C 1.86 3.96 3.09; C 0.82 4.30 2.15"}}, {"copies": 5, "per_nm²": 5.0, "each_further_copy_eV": {"rev-vdW-DF2": 7.92, "r²SCAN+rVV10": 8.76, "optB88-vdW": 7.74, "RPBE": 9.67, "range": "1.93 eV, 23% of their mean size (1.02 eV without RPBE)", "signs": "agree"}, "mean_of_all_copies_eV": {"rev-vdW-DF2": 5.18, "r²SCAN+rVV10": 5.83, "optB88-vdW": 5.07, "RPBE": 6.9}, "in_rev-vdW-DF2": {"copies_by_their_bonds": {"C to 1 Al (×2)": 2, "C to 1 Al": 2, "C to 1 Al (×4)": 1}, "bonds_to_the_slab_Å": {"C–Al": "2.04 to 2.32"}, "to_the_nearest_other_copy_Å": "2.90 to 3.18", "mean_bader_charge_e": -1.03, "work_function_eV": 3.7, "largest_move_of_a_slab_atom_Å": 0.24, "structure_Å": "C 5.49 7.62 3.95; C 4.51 8.30 3.23; C 5.05 8.83 2.01; C 6.48 8.37 2.01; C 6.69 7.70 3.24; C 3.82 -0.47 2.92; C 4.07 0.72 3.61; C 5.32 1.22 3.20; C 5.85 0.39 2.19; C 4.91 -0.74 2.03; C -1.59 2.26 2.95; C -1.42 1.68 4.18; C -0.04 1.25 4.30; C 0.61 1.56 3.14; C -0.31 2.23 2.20; C -2.54 5.12 4.12; C -1.27 5.68 4.52; C -0.53 5.95 3.40; C -1.30 5.56 2.20; C -2.57 5.07 2.76; C 4.41 5.46 1.90; C 2.97 5.91 1.76; C 2.14 4.58 1.78; C 3.19 3.46 1.88; C 4.45 4.08 2.11"}}, {"copies": 6, "per_nm²": 6.0, "each_further_copy_eV": {"rev-vdW-DF2": 8.11, "r²SCAN+rVV10": 8.89, "optB88-vdW": 8.01, "RPBE": 10.49, "range": "2.48 eV, 28% of their mean size (0.88 eV without RPBE)", "signs": "agree"}, "mean_of_all_copies_eV": {"rev-vdW-DF2": 5.67, "r²SCAN+rVV10": 6.34, "optB88-vdW": 5.56, "RPBE": 7.5}, "in_rev-vdW-DF2": {"copies_by_their_bonds": {"C to 1 Al (×2)": 3, "C to 1 Al": 3}, "bonds_to_the_slab_Å": {"C–Al": "2.10 to 2.21"}, "to_the_nearest_other_copy_Å": "2.80", "mean_bader_charge_e": -0.79, "work_function_eV": 3.44, "largest_move_of_a_slab_atom_Å": 0.25, "structure_Å": "C 2.89 6.89 3.22; C 3.41 5.93 4.07; C 4.45 5.26 3.40; C 4.64 5.80 2.10; C 3.60 6.88 1.96; C -2.71 3.69 3.22; C -2.19 2.73 4.06; C -1.15 2.06 3.40; C -0.95 2.61 2.10; C -1.99 3.69 1.96; C 2.09 0.50 3.22; C 2.61 -0.47 4.07; C 3.65 -1.13 3.40; C 3.84 -0.59 2.10; C 2.80 0.49 1.96; C 6.01 0.59 4.26; C 5.12 1.70 4.05; C 5.35 2.19 2.78; C 6.33 1.35 2.10; C 6.75 0.39 3.12; C -3.58 6.98 4.26; C -4.46 8.09 4.05; C -4.23 8.58 2.78; C -3.25 7.74 2.10; C -2.84 6.78 3.12; C 1.21 3.79 4.26; C 0.33 4.90 4.04; C 0.56 5.39 2.78; C 1.54 4.54 2.10; C 1.95 3.59 3.12"}}], "denser_layers": "The search stopped once further copies bound over 3.5 eV more weakly than a lone one on PET-MAD. Beyond 4 in the cell further copies bind over 3.5 eV more weakly than a lone one in rev-vdW-DF2, so those rows are forced packings. A real layer may saturate well before that.", "whether_the_methods_agree_on_further_copies": {"margin_eV": 0.05, "on_each_member's_sign": {"agree": 6, "disagree": 0}, "on_each_pair's_order": {"agree": 15, "disagree": 0}}, "run_times": ["a search for a fragment's layers with the learned potential PET-MAD (144 atoms): 1,831 s on 16 vCPUs (Intel Xeon).", "anneals by molecular dynamics, and relaxations with a learned potential, and not DFT, 6 runs (94 to 144 atoms): 89 to 120 s each on one shared H100.", "relaxations with a learned potential, and not DFT, 6 runs (94 to 144 atoms): 1 to 4 s each on one shared H100.", "rev-vdW-DF2 relaxation of a slab in our DFT code, 25 runs (84 to 144 atoms): 43 to 662 s each on 16 vCPUs (AMD EPYC, Intel Xeon).", "rev-vdW-DF2 single point on a slab in our DFT code, with a search for lower electronic states, 8 runs (84 to 144 atoms): 37 to 830 s each on 16 vCPUs (AMD EPYC, Intel Xeon).", "r²SCAN+rVV10 single point on a slab in our DFT code, with a search for lower electronic states, 7 runs (84 to 144 atoms): 130 to 516 s each on 16 vCPUs (AMD EPYC, Intel Xeon).", "optB88-vdW single point on a slab in our DFT code, with a search for lower electronic states, 7 runs (84 to 144 atoms): 52 to 90 s each on 16 vCPUs (AMD EPYC, Intel Xeon).", "RPBE single point on a slab in our DFT code, with a search for lower electronic states, 7 runs (84 to 144 atoms): 44 to 149 s each on 16 vCPUs (AMD EPYC, Intel Xeon)."]}